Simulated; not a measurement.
{"formula": "Ni5Pd2Pt5", "space_group": "C2/m", "property": "magnetic ground state among collinear orders", "method": {"name": "r²SCAN", "program": "dft", "known_error": "On metals of V to Ni other than oxides and halides in our tests, it told rightly whether a magnet has a net moment or is an antiferromagnet in 82 of 96, made strong magnets' net moments 14% too large on average, and gave moments to 13 of 22 that have no magnetic order. Its competing phases and elements may have used any of our builds. Put on one zero, their energies agreed within 0.13 meV per atom in nine of ten, but about one magnetic run in fifty ended in another state."}, "notes": ["The moments are spins alone, and a site's is that within a sphere whose radius is about 0.4 of its atom's shortest bond.", "A label such as Ni1 counts that element's sites, in the structure's order.", "The values with spin–orbit coupling rest on a further run, with no atom moved and the spins started along c. All the others leave it out.", "Moments that are too large can reverse the polarisation's sign, as they do in iron.", "In our tests r²SCAN made most magnetic metals' net moments too large, a few by over half. A weak moment can be several times too large, and even a large one may not be real."], "caution": "Some of these results are doubtful; see the notes after them.", "values": {"magnetic_order": "ferromagnetic", "kind_of_order_is_decided_in_this_method": true, "net_moment_μB_per_formula_unit": 7.16, "magnetisation_T": 0.52, "site_moments_μB": {"Ni1": 0.99, "Ni2": 0.99, "Ni3": 1.0, "Pd": 0.31, "Pt1": 0.43, "Pt2": 0.39, "Pt3": 0.41}, "spin_polarisation_at_fermi_level_percent": -67, "with_spin_orbit": {"sizes_of_spin_moments_μB": {"Ni": 0.96, "Pd": 0.29, "Pt": 0.38}, "net_spin_moment_μB_per_formula_unit": 6.83}, "without_it_on_the_same_k_points": {"sizes_of_spin_moments_μB": {"Ni": 0.99, "Pd": 0.31, "Pt": 0.41}, "net_spin_moment_μB_per_formula_unit": 7.16}, "list_of_orders": [{"order": "parallel spins", "energy_meV_per_magnetic_atom": 0}, {"order": "spins opposed in all of the Ni3–Ni3 pairs at 2.62 Å, all of the Ni3–Pt3 pairs at 2.69 Å and none of the Ni2–Ni3 pairs at 2.70 Å (0.2 μB on only 3/5 of the Pt)", "energy_meV_per_magnetic_atom": 53}, {"order": "spins opposed in all of the Ni3–Ni3 pairs at 2.62 Å and all of the Ni2–Ni3 pairs at 2.70 Å (0.1 μB on Pt)", "energy_meV_per_magnetic_atom": 55}]}, "structure": {"cell": {"a": 11.541, "b": 3.671, "c": 8.549, "beta": 116.61}, "sites": [["Ni", "2a", 0, 0, 0], ["Ni", "4i", 0.0808, 0, 0.745], ["Ni", "4i", 0.1688, 0, 0.4999], ["Pd", "4i", 0.3393, 0, 0.0049], ["Pt", "2d", 0, 0.5, 0.5], ["Pt", "4i", 0.2557, 0, 0.2594], ["Pt", "4i", 0.4168, 0, 0.7451]], "relaxed_in": "r²SCAN", "starting_structure": "a calculated one from the Alexandria database"}, "ground_state": {"method": "r²SCAN", "program": "dft", "energy_above_hull_meV_per_atom": 41}, "notes_on_the_results": {"notes": ["By their coarse meshes of k-points, the list's energies can be several meV off.", "The polarisation is averaged over about 0.1 eV, and is negative since it favours the minority spin.", "This is the lowest state found from 50 collinear starts. The list's distances and energies, per Ni, are from rougher runs with fewer k-points, on the structure relaxed from parallel spins. With the two compared states relaxed and with the full k-points, the best other state lies 50 meV per Ni higher. The list leaves out further states, from +56 up."]}}